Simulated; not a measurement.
{"formula": "La2SnSe", "space_group": "I4_1/amd", "property": "relaxed structure and formation energy", "method": {"name": "r²SCAN+rVV10", "program": "dft", "known_error": "On compounds with a large volume per atom in our tests, it missed measured formation enthalpies by 0.06 eV per atom and volumes by 1.7% on average. Its competing phases and elements may have used any of our builds. Put on one zero, their energies agreed within 0.13 meV per atom in nine of ten, but about one magnetic run in fifty ended in another state."}, "notes": ["A learned potential took the relaxation's first steps, and DFT finished it. No distortion of lower symmetry was looked for, except any that an order of spins or orbitals brings, so the crystal may be unstable against one.", "The values with spin–orbit coupling rest on a further run, with no atom moved. All the others leave it out.", "The hull is built from a list of measured and predicted phases of these elements, in the same method. Most of those were relaxed by a learned potential and then loosely by DFT, which in a few left the potential's cell as it was.", "The states at the Fermi level are averaged over about 0.1 eV.", "The formation energy is relative to double hcp La, grey Sn and trigonal Se.", "Our list of phases has no other structure of this formula, so none was compared."], "values": {"formation_energy_eV_per_atom": -1.608, "energy_above_hull_meV_per_atom": 11, "cohesive_energy_eV_per_atom": 5.26, "band_gap_eV": 0.0, "states_at_fermi_level_per_eV_per_atom": 0.22, "unenhanced_sommerfeld_coefficient_mJ_per_K2_per_mol_of_atoms": 0.52, "density_g_per_cm3": 6.18, "volume_Å3_per_atom": 31.92, "magnetic_order": "none", "formation_energy_with_spin_orbit_eV_per_atom": -1.612, "band_gap_with_spin_orbit_eV": 0.0, "states_at_fermi_level_with_spin_orbit_per_eV_per_atom": 0.22, "dimensions_of_bonding": 3, "is_polar": false, "nearest_neighbours_Å": {"La–Se": 3.12, "La–Sn": 3.17}, "neighbours": {"La": "3 Se (1 at 3.12 and 2 at 3.17 Å) and 3 Sn (2 at 3.17 and 1 at 3.23 Å)", "Sn": "6 La (4 at 3.17 and 2 at 3.23 Å) [octahedron]", "Se": "6 La (2 at 3.12 and 4 at 3.17 Å) [SeLa₆ octahedron]"}, "lowest_mixture_of_other_formulas": [{"formula": "La4SnSe3", "space_group": "I4/mmm", "share_of_atoms": 0.667, "formation_energy_eV_per_atom": -1.958, "structure_is_from": "Alexandria"}, {"formula": "LaSn", "space_group": "Cmcm", "share_of_atoms": 0.333, "formation_energy_eV_per_atom": -0.943, "structure_is_from": "the Materials Project"}], "energy_above_that_mixture_meV_per_atom": 11}, "structure": {"origin_choice": 2, "cell": {"a": 6.344, "c": 12.69}, "sites": [["La", "8e", 0, 0.25, 0.1295], ["Sn", "4a", 0, 0.75, 0.125], ["Se", "4b", 0, 0.25, 0.375]], "relaxed_in": "r²SCAN+rVV10", "before_relaxation": {"source": "a calculated one from the Alexandria database", "space_group": "I4_1/amd", "origin_choice": 2, "cell": {"a": 6.361, "c": 12.713}, "sites": [["La", "8e", 0, 0.25, 0.1303], ["Sn", "4a", 0, 0.75, 0.125], ["Se", "4b", 0, 0.25, 0.375]]}}, "notes_on_the_results": {"notes": ["Through its 3 Se, La shares edges with 2 La, and corners with 11 La (La–Se–La 90 to 180°). That count leaves out Sn.", "The relaxed crystal is itself among the listed phases, one from Alexandria.", "No lower state came from starting with parallel spins.", "It has no gap, as the valence and conduction bands overlap, by at least 0.32 eV.", "With spin–orbit coupling it has no gap, as the valence and conduction bands overlap by at least 0.31 eV. Without it there is none, as they overlap by at least 0.32 eV. The two overlaps come from different k-points, so a change in them needn't all be the coupling's."]}, "run_times": {"relaxation_and_ground_state": ["The learned potential PET-MAD, first guess at the structure, which DFT may not use (8 atoms): 10 s on 4 vCPUs (Intel Xeon).", "r²SCAN+rVV10 single point, 5 runs (8 atoms): from 7 s (32 k-points, spin-polarised) to 26 s (392 k-points) on 4 vCPUs (Intel Xeon), summing to 65 s.", "r²SCAN+rVV10 relaxation (8 atoms, 147 k-points, 4 steps): 12 s on 4 vCPUs (AMD EPYC 9R45).", "r²SCAN+rVV10 single point with band energies, 2 runs (8 atoms, 200 k-points): 10 s (bands at 22 k-points) and 36 s (bands at 102 k-points) on 4 vCPUs (Intel Xeon).", "r²SCAN+rVV10 single point with band energies, 2 runs (8 atoms, 200 k-points): 7 s (bands at 27 k-points) and 15 s (bands at 280 k-points) on 16 vCPUs (AMD EPYC).", "r²SCAN+rVV10 single point with density of states (8 atoms, 75 k-points, 600-point k-mesh for the density of states): 14 s on 4 vCPUs (Intel Xeon 6975P-C).", "r²SCAN+rVV10+SOC single point with density of states (8 atoms, 75 k-points, 600-point k-mesh for the density of states): 30 s on 16 vCPUs (AMD EPYC).", "r²SCAN+rVV10+SOC single point with band energies (8 atoms, 75 k-points, bands at 12 k-points): 24 s on 4 vCPUs (Intel Xeon 6975P-C).", "Together these used 25 vCPU-minutes."]}}